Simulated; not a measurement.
{"formula": "Sc8Ni2Rh", "space_group": "C2/m", "property": "electric field gradients and quadrupole couplings", "method": {"name": "r²SCAN", "program": "our DFT code", "known_error": "In our tests on 74 crystals, 83 quadrupole couplings of various elements lay typically 10% from the measured ones, and within 25% four times in five, though small ones can be far off."}, "notes": ["The gradients are for atoms at rest. Vzz is the tensor's principal value of largest size. A coupling is the size of eQVzz/h, for the isotope's tabulated quadrupole moment Q (Stone, IAEA, INDC(NDS)-0833, 2021). A site's number counts its element's sites in the structure's order.", "The gradient at Ni is less sure than the known error says. In our repeats of gradients over 0.3 × 10²¹ V/m² that passed our other checks, our DFT code's and VASP's sizes differed by over a quarter at 17 of 48 sites of Ni and 12 of 44 of Ir, against 4% of all others."], "caution": "Some of these results are doubtful; see the notes after them.", "structure": {"cell": {"a": 15.719, "b": 4.679, "c": 6.238, "beta": 109.16}, "sites": [["Sc", "4i", 0.0979, 0, 0.453], ["Sc", "4i", 0.1721, 0, 0.9747], ["Sc", "4i", 0.3046, 0, 0.6908], ["Sc", "4i", 0.4667, 0, 0.2097], ["Ni", "4i", 0.3186, 0, 0.3041], ["Rh", "2a", 0, 0, 0]], "relaxed_in": "r²SCAN", "starting_structure": "a calculated one from the Alexandria database"}, "values": {"sites": {"Sc1": {"Vzz_1e21_V_per_m2": 3.17, "asymmetry": 0.55, "Vzz_axis": "at 82° to its shortest bond (to Rh)", "isotope": "45Sc", "quadrupole_coupling_size_MHz": 16.9, "highest_NQR_line_MHz": 3.5}, "Sc2": {"Vzz_1e21_V_per_m2": -2.08, "asymmetry": 0.03, "Vzz_axis": "towards a neighbouring Rh", "isotope": "45Sc", "quadrupole_coupling_size_MHz": 11.1, "highest_NQR_line_MHz": 2.37}, "Sc3": {"Vzz_1e21_V_per_m2": -0.9, "asymmetry": 0.23, "Vzz_axis": "at 18° to its shortest bond (to Ni)", "isotope": "45Sc", "quadrupole_coupling_size_MHz": 4.81, "highest_NQR_line_MHz": 1.02}, "Sc4": {"Vzz_1e21_V_per_m2": 2.04, "asymmetry": 0.86, "Vzz_axis": "at 70° to its shortest bond (to Ni)", "isotope": "45Sc", "quadrupole_coupling_size_MHz": 10.9, "highest_NQR_line_MHz": 2.15}, "Ni": {"Vzz_1e21_V_per_m2": -2.59, "asymmetry": 0.65, "isotope": "61Ni", "quadrupole_coupling_size_MHz": 10.1, "highest_NQR_line_MHz": 5.41}, "Rh": {"Vzz_1e21_V_per_m2": 5.73, "asymmetry": 0.6}}}, "ground_state": {"method": "r²SCAN", "program": "our DFT code", "energy_above_hull_meV_per_atom": 0, "magnetic_order": "none"}, "notes_on_the_results": {"notes": ["At Ni and Rh, a coarser mesh of k-points may change the gradient by up to a quarter, or by 0.04 × 10²¹ V/m² where it is small.", "Where the asymmetry is near 1, Vzz's sign and axis say little."]}, "run_times": {"this_property": ["Our DFT code, r²SCAN single point with electric field gradients, 2 runs (11 atoms): 17 s (432 k-points) and 28 s (960 k-points) on 16 vCPUs (AMD EPYC)."]}}